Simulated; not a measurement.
{"formula": "SrCaO2", "space_group": "I4_1/amd", "property": "point defect", "of": {"defect": "Li on Sr's site"}, "method": {"name": "r²SCAN supercell at one k-point, searched from several starting structures in PBEsol, corrected for its size, and set against HSE06's band edges", "program": "VASP 6.6.1, with our DFT code for the band edges and the permittivity, and pydefect 0.10.1 for the correction", "known_error": "Twenty-four acceptors' levels were 0.26 eV from measured ones on average, and mostly too deep, and localised holes were up to 0.8 eV too deep; formation energies were 0.5 eV off for Schottky and Frenkel pairs, nearly all in halides, and a like calculation of neutral oxygen vacancies was 0.8 eV off."}, "notes": ["Charges from +1 to −1 were calculated, in a supercell of 64 atoms whose images lie 10.0 Å apart. There, at one mean-value k-point, away from Γ, VASP relaxed eleven defect structures with PBEsol, and then, with r²SCAN, the best at each charge that the defect held. A relaxation stops, often at its first step in the second functional, once it is predicted to gain under 4 meV more in the first or 8 meV in the second, and that gain is counted. One that runs out of steps may have up to 50 meV left. The size correction (after Kumagai and Oba) uses a static permittivity of 16 to 22 by axis.", "The remaining notes are on the crystal's structure and ground state.", "The gap in r²SCAN is typically 20 to 30% too narrow, by our tests."], "caution": "Some of these results are doubtful; see the notes after them.", "values": {"host_band_gap_eV": 5.02, "stable_charges": [0, -1], "further_charges_may_be_stable": true, "transition_levels": [{"charges": "0/-1", "above_valence_band_eV": 0.95, "below_conduction_band_eV": 4.07, "kind": "hole localised at the defect"}], "formation_energy_with_fermi_level_at_valence_band_top_eV": {"+1": 1.91, "0": 1.65, "-1": 2.6}, "formation_energy_with_fermi_level_in_mid_gap_eV": 0.09, "growth_for_these_energies": {"favours_the_defect": "most", "chemical_potentials_from_elements_at_0_K_eV": {"Li": -2.42, "Sr": -4.85}, "in_equilibrium_with": ["the phases into which the crystal would decompose, in its place", "O₂ gas at 1000 K and 1 bar", "solid SrO from the Materials Project", "solid Li₂O from the Materials Project"]}, "unpaired_electrons": {"0": 1, "-1": 0}, "capture_of_a_carrier": {"charge_before": 0, "captures": "electron", "zero_phonon_line_eV": 4.07, "relaxation_energy_eV": 0.98, "mean_phonon_energy_meV": 46, "huang_rhys_factor": 21.5, "classical_barrier_to_nonradiative_capture_eV": 2.43, "emission_peak_if_radiative_eV": 3.09, "emission_width_at_300_K_eV": 0.59}}, "structure": {"origin_choice": 2, "cell": {"a": 5, "c": 9.926}, "sites": [["Sr", "4a", 0, 0.75, 0.125], ["Ca", "4b", 0, 0.25, 0.375], ["O", "8e", 0, 0.25, 0.1351]], "relaxed_in": "r²SCAN", "starting_structure": "a calculated one from the Alexandria database"}, "ground_state": {"method": "r²SCAN", "program": "our DFT code", "energy_above_hull_meV_per_atom": 35, "magnetic_order": "none"}, "notes_on_the_results": {"notes": ["Aligned by the mean electrostatic potential, HSE06's valence-band top lies 0.73 eV below r²SCAN's, and its conduction-band bottom 0.35 eV above r²SCAN's, whose gap is 3.94 eV with the supercell's settings. Unless it is said below, a deep level stays put while those edges move, so its depth changes by that edge's shift.", "At the level (0/−1) the hole is localised on a single O (one with 3 Ca, 1 Li and 2 Sr neighbours). Its energy is taken from the orbital that it empties, in the distorted cell with that orbital filled, since r²SCAN would spread it out, and moves with the valence-band top from r²SCAN to HSE06. It isn't known whether the defect can turn positive, since no starting structure put a second hole into the first one's distortion.", "At a charge of −1, it has 4 O at 2.12 to 2.68 Å, where Sr had 6 O at 2.50 to 2.58 Å (of which 2 O are now 2.84 to 2.87 Å away), and lies 0.4 Å off the site. At a charge of 0 the defect has the localised hole. 78% of its orbital is on one O. The O's bond to Li, of 2.15 Å, lengthens by 0.89 Å, its 3 bonds to Ca, of 2.37 to 2.49 Å, lengthen by between 0.07 and 0.11 Å, and its 2 bonds to Sr, of 2.56 Å, change by between −0.06 and +0.07 Å. The O moves 0.27 Å relative to those neighbours.", "At a charge of +1 it or the atoms near it can rearrange, but the best such structure that was found misses being stable by 0.27 eV where it comes nearest: it has 6 O at 2.02 to 2.74 Å, where Sr had 6 O at 2.50 to 2.58 Å, and lies 0.3 Å off the site, and 2 O atoms have moved 1.0 Å towards the defect's site, and two O have formed a bond of 1.55 Å.", "These energies put the crystal 35 meV per atom above its competing phases of other formulas, so it is taken as level with them, which narrows the chemical potentials' range or fixes them.", "At a charge of 0 the defect can capture an electron from the conduction-band bottom, which frees 4.07 eV. The atoms then move, by 2.9 amu^½ Å in mass-weighted distance, and give 0.98 eV to phonons, so the emission peaks at 3.09 eV. Of that relaxation, 0.45 eV is the correction for the cell's size, mostly for the ions' polarisation beyond it. The motion and its forces are only those within the cell. By the forces that set off that motion, the phonons' mean energy is 46 meV, and so the Huang–Rhys factor is 21. That makes the band 0.50 eV wide at half its height in the cold, and 0.59 eV at 300 K. The two states' parabolas cross 2.4 eV up, which is the classical barrier to capture without light. Any error in HSE06's gap passes into these energies. Stiff modes rule the phonons' mean energy, so the Huang–Rhys factor is a lower bound. In our tests in GaN, this method's emission peaks were 0.15 to 0.9 eV too low.", "By this method a hole also traps itself in the perfect crystal, by 0.45 eV, so no more than the rest of its depth binds it to the defect.", "O₂ is taken as no richer than at 1000 K and 1 bar, and all else is at 0 K. With the Fermi level less than 2.42 eV below the conduction-band bottom its energy is below zero, so it would form until it had pushed the Fermi level back.", "Only the nearest neighbours are listed, so longer bonds may be left out. HSE06 often makes so wide a gap too narrow, by a few tenths of an eV or, in the widest, by over 2 eV, so levels may lie further from one edge or both than is given, and one just inside the true gap may be missed. The edges' error also passes into the formation energies of charged states, and of those with a shallow or localised carrier.", "The remaining notes are on the crystal's structure and ground state.", "Another structure of this formula, one from Alexandria in space group R-3m, lies 6 meV per atom below the crystal."]}, "run_times": {"this_property": ["Our DFT code, r²SCAN single point (8 atoms, 75 k-points): 4 s on 4 vCPUs (AMD EPYC).", "Our DFT code, HSE06 single point with band energies (8 atoms, 75 k-points, bands at 1 k-point): 17 s on 16 vCPUs (AMD EPYC).", "Our DFT code, r²SCAN single point with band energies (8 atoms, 147 k-points, bands at 4 k-points): 5 s on 4 vCPUs (AMD EPYC).", "Our DFT code, r²SCAN DFPT Γ-point phonons, permittivity and Born charges with their ground state (8 atoms, 75 k-points, further k-points of its own for the field's response): 26 s on 4 vCPUs (AMD EPYC).", "pydefect, finite-size charge corrections, 19 runs: 2 to 4 s each on 4 vCPUs (AMD EPYC), summing to 53 s.", "Its runs, timed or not, include those on the perfect crystal, and any on an element, but not those behind its hull of competing phases."]}}